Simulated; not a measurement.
{"formula": "La2CoCuAg", "space_group": "P2_1/m", "property": "relaxed structure and formation energy", "method": {"name": "r²SCAN", "program": "dft", "known_error": "On magnetic metals in our tests, it missed measured formation enthalpies by 0.08 eV per atom and volumes by 2% on average. Its competing phases and elements may have used any of our builds. Put on one zero, their energies agreed within 0.13 meV per atom in nine of ten, but about one magnetic run in fifty ended in another state."}, "notes": ["A learned potential took the relaxation's first steps, and DFT finished it. No distortion of lower symmetry was looked for, except any that an order of spins or orbitals brings, so the crystal may be unstable against one.", "The hull is built from a list of measured and predicted phases of these elements, in the same method. Most of those were relaxed by a learned potential and then loosely by DFT, which in a few left the potential's cell as it was.", "In our tests the cohesive energies of 22 transition metals missed by 0.4 eV per atom on average, and a compound carries its elements' errors in proportion.", "The states at the Fermi level are averaged over about 0.1 eV.", "A label such as La1 counts that element's sites, in the structure's order.", "The formation energy is relative to double hcp La, ferromagnetic fcc Co (lower in r²SCAN than its usual form), fcc Cu and fcc Ag.", "Our list of phases has no other structure of this formula, so none was compared.", "r²SCAN puts the magnetic metals Cr, Fe and Co too low in energy beside many of their compounds, so one that has been made can seem unstable, most of all where that element is among its competing phases. In our tests, the formation energies of CoSb, Co₂P, Zr₂Co, HfCo₂, FeGe, FeSi and Cr₃Si lay about 0.1 to 0.2 eV per atom above measured ones, but those of Pt's alloys with Cr or Fe (CrPt₃, FePt, FePt₃ and Fe₃Pt) lay about as far below.", "r²SCAN can give a metal moments that are too large, or that the real one lacks, and can choose the wrong order."], "caution": "Some of these results are doubtful; see the notes after them.", "values": {"formation_energy_eV_per_atom": -0.128, "energy_above_hull_meV_per_atom": 52, "cohesive_energy_eV_per_atom": 4.0, "band_gap_eV": 0.0, "states_at_fermi_level_per_eV_per_atom": 0.7, "unenhanced_sommerfeld_coefficient_mJ_per_K2_per_mol_of_atoms": 1.64, "density_g_per_cm3": 7.13, "volume_Å3_per_atom": 23.69, "magnetic_order": "antiferromagnetic", "kind_of_order_is_decided_in_this_method": false, "net_moment_μB_per_formula_unit": 0.0, "dimensions_of_bonding": 3, "is_polar": false, "nearest_neighbours_Å": {"Co–Co": 2.29, "Co–Cu": 2.54, "Cu–Ag": 2.66, "La–Co": 2.86, "La–Cu": 2.99}, "neighbours": {"La1": "2 Cu at 2.99 Å, 3 Co (2 at 3.04 and 1 at 3.09 Å), 3 Ag (1 at 3.25 and 2 at 3.28 Å) and 8 La at 3.83 to 4.19 Å", "La2": "3 Co (1 at 2.86 and 2 at 3.09 Å), 3 Cu (1 at 3.07 and 2 at 3.17 Å), 2 Ag at 3.34 Å and 8 La at 3.83 to 4.08 Å [1 more Ag at 3.83 Å]", "Co": "2 Co at 2.29 Å (126° apart), 1 Cu at 2.54 Å and 6 La (1 at 2.86, 2 at 3.04 and 3 at 3.09 Å)", "Cu": "1 Co at 2.54 Å, 3 Ag (2 at 2.66 and 1 at 2.85 Å) and 5 La (2 at 2.99, 1 at 3.07 and 2 at 3.17 Å)", "Ag": "3 Cu (2 at 2.66 and 1 at 2.85 Å), 2 Ag at 3.05 Å and 5 La (1 at 3.25, 2 at 3.28 and 2 at 3.34 Å)"}, "lowest_mixture_of_other_formulas": [{"formula": "LaAg", "space_group": "Pnma", "share_of_atoms": 0.4, "formation_energy_eV_per_atom": -0.268, "structure_is_by_analogy": true}, {"formula": "LaCu2", "space_group": "P6/mmm", "share_of_atoms": 0.3, "formation_energy_eV_per_atom": -0.195, "structure_is_from": "the Materials Project"}, {"formula": "LaCo3", "space_group": "R-3m", "share_of_atoms": 0.2, "formation_energy_eV_per_atom": -0.036, "structure_is_from": "Alexandria"}, {"formula": "LaCo", "space_group": "P6_3/mmc", "share_of_atoms": 0.1, "formation_energy_eV_per_atom": -0.07, "structure_is_from": "our own calculations"}], "energy_above_that_mixture_meV_per_atom": 52}, "structure": {"cell": {"a": 7.932, "b": 4.077, "c": 7.541, "beta": 103.8}, "sites": [["La", "2e", 0.1537, 0.25, 0.3536], ["La", "2e", 0.2845, 0.25, 0.897], ["Co", "2e", 0.9403, 0.25, 0.9529], ["Cu", "2e", 0.6252, 0.25, 0.7723], ["Ag", "2e", 0.57, 0.25, 0.3848]], "relaxed_in": "r²SCAN", "before_relaxation": {"source": "a calculated one from the Alexandria database", "space_group": "P2_1/m", "cell": {"a": 7.247, "b": 4.604, "c": 7.674, "beta": 113.01}, "sites": [["La", "2e", 0.1675, 0.25, 0.3569], ["La", "2e", 0.2725, 0.25, 0.928], ["Co", "2e", 0.9484, 0.25, 0.9563], ["Cu", "2e", 0.59, 0.25, 0.7292], ["Ag", "2e", 0.6352, 0.25, 0.3465]]}}, "notes_on_the_results": {"notes": ["The crystal's relaxation moved far from the starting structure.", "The magnetic order is undecided, since the lowest states are too close to rank with confidence."]}, "run_times": {"relaxation_and_ground_state": ["The learned potential PET-OMat, first guess at the structure, which DFT may not use (10 atoms): 9 s on 4 vCPUs (AMD EPYC).", "r²SCAN single point, 2 runs (10 atoms): 18 s (140 k-points, light settings) and 23 s (48 k-points, spin-polarised) on 4 vCPUs (AMD EPYC).", "r²SCAN single point, 21 runs (spin-polarised): from 10 s (10 atoms, 144 k-points, light settings) to 2.2 min (40 atoms, 36 k-points, light settings) on 16 vCPUs (AMD EPYC), summing to 15 min.", "r²SCAN relaxation, 2 runs (10 atoms, 168 k-points, spin-polarised): 26 s (2 steps) and 74 s (15 steps) on 16 vCPUs (AMD EPYC).", "r²SCAN single point with band energies (20 atoms, 192 k-points, bands at 162 k-points, spin-polarised): 3.1 min on 16 vCPUs (AMD EPYC).", "Together these used 5.2 vCPU-hours."]}}